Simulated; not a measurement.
{"formula": "Li4MnSi2O7", "space_group": "Cc", "property": "effective masses", "method": {"name": "r²SCAN+U without spin–orbit coupling or phonons, as the bare bands' conductivity masses, averaged over each edge's carriers at 300 K", "program": "The DFT code and BoltzTraP2 26.3.1"}, "notes": ["A carrier's mass is the harmonic mean over directions.", "The distance to the next band is the least at one k-point, among the states within 0.1 eV of the edge.", "A density-of-states mass is that of one band with both spins which would hold as many carriers.", "The moments are held in their order, which a real crystal may have lost at 300 K. Another order, even of nearly the same energy, can halve or double a heavy mass.", "These masses can depend strongly on the U, and with the same U two codes differed by a quarter in one of our tests. Real carriers in such a crystal may hop as small polarons, which are left out.", "Coordinates of k are in the reciprocal axes of the conventional cell.", "The remaining notes are on the crystal's structure and ground state.", "In our tests on oxides of divalent Mn or Ni, the gap in r²SCAN with a U was mostly too narrow, by up to 1.8 eV.", "r²SCAN+U can choose the wrong magnetic order, or give one to a crystal that really has none."], "caution": "Some of these results are doubtful; see the notes after them.", "values": {"electron_mass_mₑ": 0.55, "electron_masses_by_direction_mₑ": {"along b": 0.52, "at 9° from the normal to the bc plane": 0.54, "at 9° from c": 0.58}, "electron_density_of_states_mass_mₑ": 0.34, "effective_density_of_conduction_states_at_300_K_per_cm3": 5e+18, "conduction_bottom_at": "Γ", "distance_to_the_next_conduction_band_of_its_spin_eV": 1.83, "distance_to_the_conduction_bottom_of_the_other_spin_eV": 0.49, "hole_mass_mₑ": 11, "hole_masses_by_direction_mₑ": {"along a": 7.0, "along b": 9.7, "normal to the ab plane": 29}, "hole_density_of_states_mass_mₑ": 7.7, "effective_density_of_valence_states_at_300_K_per_cm3": 5.4e+20, "valence_top_at": "zone-boundary point k = (1, 0, 0)", "distance_to_the_next_valence_band_of_its_spin_eV": 0.0, "distance_to_the_valence_top_of_the_other_spin_eV": 0.91}, "structure": {"cell": {"a": 13.293, "b": 5.417, "c": 8.017, "beta": 95.31}, "sites": [["Li", "4a", 0, 0.1466, 0], ["Li", "4a", 0.0698, 0.3232, 0.3526], ["Li", "4a", 0.198, 0.3414, 0.0701], ["Li", "4a", 0.2711, 0.1896, 0.4238], ["Mn", "4a", 0.4255, 0.1589, 0.1469], ["Si", "4a", 0.1417, 0.17, 0.7103], ["Si", "4a", 0.3503, 0.3365, 0.775], ["O", "4a", 0.0551, 0.3122, 0.8073], ["O", "4a", 0.1135, 0.1156, 0.1764], ["O", "4a", 0.1651, 0.3159, 0.5435], ["O", "4a", 0.2504, 0.1857, 0.8427], ["O", "4a", 0.3183, 0.3777, 0.2403], ["O", "4a", 0.3831, 0.1986, 0.6075], ["O", "4a", 0.4424, 0.316, 0.9219]], "relaxed_in": "r²SCAN+U (U = 1.7 eV on Mn)", "starting_structure": "a calculated one from the Materials Project"}, "ground_state": {"method": "r²SCAN+U", "program": "dft", "energy_above_hull_meV_per_atom": 13, "magnetic_order": "ferromagnetic", "kind_of_order_is_decided_in_this_method": false}, "notes_on_the_results": {"notes": ["The remaining notes are on the crystal's structure and ground state.", "The magnetic order is undecided, since the lowest states are too close to rank with confidence.", "The gap depends on the order: in r²SCAN+U and on the same k-points, another state, with opposed spins and no net moment, has a gap that is 0.27 eV wider."], "on_the_method": {"known_error": "We have no test on magnets or on bands as narrow as its holes', whose masses depend strongly on the functional and the U, and whose real carriers often hop as small polarons."}}, "run_times": {"this_property": ["r²SCAN+U single point with band energies, 6 runs (28 atoms, 192 k-points, spin-polarised): from 28 s (bands at 1 k-point) to 2.0 min (bands at 320 k-points) on 16 vCPUs, summing to 7.8 min.", "BoltzTraP2, band interpolation and Boltzmann transport (28 atoms, 8 bands, 340 irreducible k-points): 6 s on 4 vCPUs (Intel Xeon).", "Together these used 2.1 vCPU-hours."]}}